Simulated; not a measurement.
{"formula": "Ca4GdO(BO3)3", "space_group": "Cm", "property": "the elastic constants, and the bulk, shear and Young's moduli", "method": {"name": "small strains, starting from the crystal as relaxed in r²SCAN+D4", "program": "our DFT code", "run_in": "r²SCAN+D4", "as_run": ["Our DFT code strained the relaxed crystal, in r²SCAN+D4."], "in_general": "The cell is strained slightly along each independent direction, its atoms are relaxed, and the elastic constants are read from the stresses, in the ground state's own method and magnetic order. The moduli are Hill's means for a dense polycrystal at 0 K. They say how a perfect crystal gives at first, and nothing of when it yields or breaks. Our DFT code, VASP or ABINIT gives the forces and stresses, and our own scripts fit the constants to them. Outside our DFT code they also relax the atoms, and they correct VASP's stress for its cutoff."}, "notes": ["Our DFT code strained the relaxed crystal, in r²SCAN+D4."], "values": {"bulk_modulus_in_GPa": 110, "shear_modulus_in_GPa": 44, "Young's_modulus_in_GPa": 116}, "structure": {"cell": {"a": 8.056, "b": 15.953, "c": 3.544, "beta": 101.28}, "sites": [["Ca", "4b", 0, 0.1126, 0], ["Ca", "4b", 0.1228, 0.3172, 0.329], ["Gd", "2a", 0.3591, 0, 0.6722], ["B", "2a", 0.7341, 0, 0.3732], ["B", "4b", 0.3099, 0.1943, 0.7556], ["O", "2a", 0.185, 0, 0.0919], ["O", "2a", 0.5597, 0, 0.2755], ["O", "4b", 0.1523, 0.1717, 0.5576], ["O", "4b", 0.3203, 0.4251, 0.4218], ["O", "4b", 0.3287, 0.2688, 0.9527], ["O", "4b", 0.4481, 0.1427, 0.7522]], "relaxed_in": "r²SCAN+D4", "starting_structure": "a measured one from the Crystallography Open Database"}, "notes_on_the_results": {"notes": ["Elastic constants in GPa (atoms relaxed under strains of about 1%, x along a and y in the plane of a and b): C₁₁ = 177, C₁₂ = 71.0, C₁₃ = 87.1, C₂₂ = 181, C₂₃ = 72.1, C₃₃ = 169, C₄₄ = 28.1, C₅₅ = 45.6, C₆₆ = 53.2, C₁₅ = 2.6, C₂₅ = −0.3, C₃₅ = 4.6, C₄₆ = 4.4.", "A polycrystal, by Hill's mean: bulk modulus 110 GPa, shear modulus 43.7 GPa, Young's modulus 116 GPa, Poisson's ratio 0.32.", "A scan of these strained cells with the program dftd4 found no sharp step in D4."]}, "run_times": {"this_calculation": ["Our DFT code, r²SCAN+D4 relaxation in a fixed cell for the elastic constants, 9 runs (36 atoms, 40 k-points, spin-polarised): from 2.3 min (4 steps) to 5.0 min (9 steps) on 16 vCPUs, summing to 30 min.", "dftd4, D4 dispersion coefficients under strain (36 atoms): 2 s on 4 vCPUs (Intel Xeon).", "Together these used 8.0 vCPU-hours."]}}